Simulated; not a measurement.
{"formula": "MnGaB", "space_group": "Cmmm", "property": "Raman spectrum", "method": {"name": "harmonic modes at Γ, from force constants by displacements in r²SCAN", "program": "The DFT code, with our own scripts for the modes and their symmetries", "known_error": "In our tests on 8 metals, half of 23 measured Raman lines were met within 2.1%, but three were 13 to 15% off."}, "notes": ["Only a few kinds of bond are examined in naming a mode's motion, so it may also stretch others.", "The lines' areas aren't calculated.", "Scattering by magnons is left out.", "The k-points can move a metal's low modes far: in our tests a denser mesh raised one by half in one metal, and made a large imaginary one real in another.", "The remaining notes are on the crystal's structure and ground state.", "r²SCAN can give a metal moments that are too large, or that the real one lacks, and can choose the wrong order."], "caution": "Some of these results are doubtful; see the notes after them.", "structure": {"cell": {"a": 2.922, "b": 16.397, "c": 2.922}, "sites": [["Mn", "4i", 0, 0.1788, 0], ["Ga", "4j", 0, 0.4239, 0.5], ["B", "4j", 0, 0.2781, 0.5]], "relaxed_in": "r²SCAN", "starting_structure": "a calculated one from the Alexandria database"}, "values": {"lines_allowed_by_symmetry": 9, "strongest_line_cm-1": null, "strongest_line_percent_of_area": null, "strongest_line_efficiency_1e-9_per_cm_per_sr": null, "total_efficiency_1e-9_per_cm_per_sr": null, "lines": [{"frequency_cm-1": 79, "symmetry": "B3g", "kinetic_energy_and_motion": "Ga 98%"}, {"frequency_cm-1": 81, "symmetry": "B1g", "kinetic_energy_and_motion": "Ga 97%"}, {"frequency_cm-1": 224, "symmetry": "Ag", "kinetic_energy_and_motion": "Ga 72%, Mn 28%"}, {"frequency_cm-1": 229, "symmetry": "B1g", "kinetic_energy_and_motion": "Mn 97%"}, {"frequency_cm-1": 234, "symmetry": "B3g", "kinetic_energy_and_motion": "Mn 98%"}, {"frequency_cm-1": 296, "symmetry": "Ag", "kinetic_energy_and_motion": "Mn 71%, Ga 28%"}, {"frequency_cm-1": 543, "symmetry": "B3g", "kinetic_energy_and_motion": "B 100%"}, {"frequency_cm-1": 624, "symmetry": "Ag", "kinetic_energy_and_motion": "B 99%; stretches B–B"}, {"frequency_cm-1": 909, "symmetry": "B1g", "kinetic_energy_and_motion": "B 99%; stretches B–B"}], "optical_modes_by_where_symmetry_allows_them": {"Raman": "3Ag + 3B1g + 3B3g", "infrared": "2B1u + 2B2u + 2B3u"}}, "ground_state": {"method": "r²SCAN", "program": "dft", "energy_above_hull_meV_per_atom": 86, "magnetic_order": "antiferromagnetic"}, "notes_on_the_results": {"notes": ["In r²SCAN the crystal has no gap, so any laser would be in resonance.", "A separate calculation of its harmonic spectrum, by frozen waves, found no imaginary mode at its own wavevectors.", "The remaining notes are on the crystal's structure and ground state.", "Against the structure on which the magnetic orders were first compared, the lowest one's relaxation strains the crystal by up to 2.1%."]}, "run_times": {"this_property": ["r²SCAN finite-difference Γ-point phonons with their ground state (12 atoms, 576 k-points, spin-polarised): 44 min on 16 vCPUs (Intel Xeon)."]}}